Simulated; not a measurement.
{"formula": "Mg5Pd3Zn", "space_group": "P6_3/mcm", "property": "electric field gradients and quadrupole couplings", "method": {"name": "r²SCAN", "program": "our DFT code", "known_error": "In our tests on 74 crystals, 83 quadrupole couplings of various elements lay typically 10% from the measured ones, and within 25% four times in five, though small ones can be far off."}, "notes": ["The gradients are for atoms at rest. Vzz is the tensor's principal value of largest size. A coupling is the size of eQVzz/h, for the isotope's tabulated quadrupole moment Q (Stone, IAEA, INDC(NDS)-0833, 2021). A site's number counts its element's sites in the structure's order.", "The gradient at Pd is what is left of large parts that cancel. In our repeats of gradients over 0.3 × 10²¹ V/m² that passed our other checks, our DFT code's and VASP's sizes differed by over a quarter at 3 of 36 sites of Pd and 12 of 55 of Pt."], "caution": "Some of these results are doubtful; see the notes after them.", "values": {"sites": {"Mg1": {"Vzz_1e21_V_per_m2": 0.01}, "Mg2": {"Vzz_1e21_V_per_m2": 0.48, "asymmetry": 0.09, "isotope": "25Mg", "quadrupole_coupling_size_MHz": 2.31, "highest_NQR_line_MHz": 0.691}, "Pd": {"Vzz_1e21_V_per_m2": -1.62, "asymmetry": 0.18, "isotope": "105Pd", "quadrupole_coupling_size_MHz": 25.8, "highest_NQR_line_MHz": 7.69}, "Zn": {"Vzz_1e21_V_per_m2": -1.56, "asymmetry": 0.0, "Vzz_axis": "along c (towards a neighbouring Zn)", "isotope": "67Zn", "quadrupole_coupling_size_MHz": 4.59, "highest_NQR_line_MHz": 1.38}}}, "structure": {"cell": {"a": 7.947, "c": 5.525}, "sites": [["Mg", "4d", "1/3", "2/3", 0], ["Mg", "6g", 0.3044, 0, 0.25], ["Pd", "6g", 0.6379, 0, 0.25], ["Zn", "2b", 0, 0, 0]], "relaxed_in": "r²SCAN", "starting_structure": "a calculated one from the Alexandria database"}, "ground_state": {"method": "r²SCAN", "program": "our DFT code", "energy_above_hull_meV_per_atom": 76, "magnetic_order": "none"}, "notes_on_the_results": {"notes": ["At Zn, a coarser mesh of k-points changes the gradient by 10%.", "At Mg1, Mg2 and Pd, a coarser mesh of k-points may change the gradient by up to a quarter, or by 0.04 × 10²¹ V/m² where it is small.", "At Mg1 the asymmetry comes out as 0.00, and 25Mg's coupling and highest NQR line as 0.027 and 0.008 MHz. Only Vzz is given as a value, and it shows only that the gradient is near zero, since in a metal so small a one may be mostly the k-mesh's noise."]}, "run_times": {"this_property": ["Our DFT code, r²SCAN single point with electric field gradients, 2 runs (18 atoms): 16 s (441 k-points) and 21 s (768 k-points) on 16 vCPUs (Intel Xeon)."]}}